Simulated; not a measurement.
{"formula": "CoSnSb", "space_group": "Pmn2_1", "property": "electric field gradients and quadrupole couplings", "method": {"name": "r²SCAN", "program": "dft", "known_error": "In our tests on 74 crystals, none a known magnet or with a U, 83 quadrupole couplings lay typically 10% from the measured ones, but small ones can be far off, and in four salts with nearly degenerate d orbitals Fe's Mössbauer splittings were mostly 1.6 to 3 times too large."}, "notes": ["The gradients are for atoms at rest. Vzz is the tensor's principal value of largest size. A coupling is the size of eQVzz/h, for the isotope's tabulated quadrupole moment Q (Stone, IAEA, INDC(NDS)-0833, 2021).", "Spin–orbit coupling is left out, which can move the gradients at and beside Sn and Sb. In our tests it moved some heavy elements' by next to nothing, and Bi's in Bi₂Se₃ by over half.", "The gradients are those of the magnetic state, whose order, uneven filling of the orbitals or slight distortion can give a site a gradient or an asymmetry that the structure's symmetry forbids. Where it makes a site's atoms differ, the largest is given. An NQR line leaves out the hyperfine field of that order, which would split it.", "The remaining notes are on the crystal's structure and ground state.", "r²SCAN puts the magnetic metals Cr, Fe and Co too low in energy beside many of their compounds, so one that has been made can seem unstable, most of all where that element is among its competing phases. r²SCAN puts grey tin, the reference for Sn, about 0.1 eV per atom too far below white tin, the metal (against the real difference in Mehl et al., arXiv:2010.07168). So a metal's formation energy can be about 0.1 eV too high for each Sn atom, as our fit to measured intermetallics also finds, with a wide scatter. That changes its energy above the hull only where elemental Sn is a competing phase.", "r²SCAN can give a metal moments that are too large, or that the real one lacks, and can choose the wrong order."], "caution": "Some of these results are doubtful; see the notes after them.", "values": {"sites": {"Co": {"Vzz_1e21_V_per_m2": 7.0, "asymmetry": 0.53, "isotope": "59Co", "quadrupole_coupling_size_MHz": 71.1, "highest_NQR_line_MHz": 14.8}, "Sn": {"Vzz_1e21_V_per_m2": -20.7, "asymmetry": 0.21}, "Sb": {"Vzz_1e21_V_per_m2": -20.3, "asymmetry": 0.55, "Vzz_axis": "at 40° to its shortest bond (to Co)", "isotope": "121Sb", "quadrupole_coupling_size_MHz": 266, "highest_NQR_line_MHz": 75.9}}}, "structure": {"cell": {"a": 3.181, "b": 5.94, "c": 6.396}, "sites": [["Co", "2a", 0, 0.2374, 0], ["Sn", "2a", 0, 0.4516, 0.3553], ["Sb", "2a", 0, 0.0572, 0.6381]], "relaxed_in": "r²SCAN", "starting_structure": "a calculated one from the Alexandria database"}, "ground_state": {"method": "r²SCAN", "program": "dft", "energy_above_hull_meV_per_atom": 100, "magnetic_order": "antiferromagnetic"}, "notes_on_the_results": {"notes": ["By Löwdin's projections, Sb's p orbital along the axis of Vzz holds 1.23 electrons, and the two across it 1.04 each on average. These counts move charge from anions to cations, so they compare only between sites with like neighbours, and to about 0.03 electron. In our tests an imbalance of under 0.2 electron followed the gradient poorly.", "At Co and Sn, a coarser mesh of k-points may change the gradient by up to a quarter, or by 0.04 × 10²¹ V/m² where it is small."]}, "run_times": {"this_property": ["r²SCAN single point with electric field gradients, 2 runs (12 atoms, spin-polarised): 2.1 min (360 k-points) and 3.4 min (768 k-points) on 16 vCPUs (Intel Xeon).", "r²SCAN single point (12 atoms, 360 k-points, spin-polarised): 2.4 min on 16 vCPUs (Intel Xeon).", "Together these used 2.1 vCPU-hours."]}}